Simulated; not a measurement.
{"formula": "Ba2Se3S", "space_group": "P1", "property": "second-order optical susceptibility", "method": {"name": "r²SCAN perturbation theory to third order, for the electrons at low frequency with the ions held, on the structure from r²SCAN+rVV10", "program": "The DFT code, with our own scripts for the figures over directions", "known_error": "In our tests on CdTe, ZnGeP₂, GaAs and ZnO, whose gaps in r²SCAN are under 1.5 eV, the largest entries were 1.2, 1.2, 1.35 and 3.2 times those measured with infrared light (ZnO's by Zu et al., arXiv:2304.14532), and a smaller entry was far rougher."}, "notes": ["The response has local fields but no excitons, and keeps r²SCAN's own gap, which is about 1.6 eV on its k-mesh, though a mesh can miss the band edges.", "d is half of χ⁽²⁾, in Voigt's notation with x along a and y in the plane of a and b. Symmetry, and Kleinman's at low frequency, gives the entries that aren't listed, and all change sign in the inverted crystal.", "A powder's d is Kurtz and Perry's root mean square over orientations, which ignores phase matching. The largest d is a size, without its sign.", "Miller's ratio is the powder's d over the cube of the mean linear susceptibility.", "The remaining notes are on the crystal's structure and ground state.", "The gap in r²SCAN+rVV10 is typically 20 to 30% too narrow, by our tests."], "caution": "Some of these results are doubtful; see the notes after them.", "values": {"powder_d_pm_per_V": 2.95, "largest_d_with_pump_and_harmonic_polarised_alike_pm_per_V": 6.3, "light_polarised_for_that_d": "at θ = 76° from z and φ = −103° from x", "d_pm_per_V": {"d22": -5.04, "d32": 2.0, "d13": 1.41, "d12": -1.16, "d16": -1.15, "d31": -0.74, "d11": 0.62, "d23": 0.25, "d14": 0.12, "d33": 0.05}, "refractive_indices_for_light_polarised": {"at θ = 1° from z and φ = 135° from x": 2.09, "at θ = 89° from z and φ = −15° from x": 2.249, "at θ = 89° from z and φ = −105° from x": 2.971}, "miller_ratio_pm_per_V": 0.022}, "structure": {"cell": {"a": 4.877, "b": 5.402, "c": 8.501, "alpha": 85.95, "beta": 73.9, "gamma": 63.67}, "sites": [["Ba", "1a", 0, 0, 0], ["Ba", "1a", 0.2397, 0.4988, 0.4918], ["Se", "1a", 0.6194, 0.0321, 0.7171], ["Se", "1a", 0.6194, 0.4638, 0.7746], ["Se", "1a", 0.839, 0.5493, 0.2227], ["S", "1a", 0.3908, 0.9561, 0.2679]], "relaxed_in": "r²SCAN+rVV10", "starting_structure": "a calculated one from the Open Quantum Materials Database"}, "ground_state": {"method": "r²SCAN+rVV10", "program": "dft", "energy_above_hull_meV_per_atom": 24, "magnetic_order": "none"}, "notes_on_the_results": {"notes": ["The k-points, the basis and the real-space grids leave an error of up to about 10% of the largest entry of χ⁽²⁾. That is the program's own bound, whose part from the k-points was 2 to 25 times the true error in our tests."]}, "run_times": {"this_property": ["r²SCAN DFPT Raman tensors and χ⁽²⁾ with their ground state (6 atoms, 75 k-points, 1,344-point k-mesh for the field's response in a reduced basis, 2,880-point k-mesh for the sum of the electric susceptibility): 1.9 h on 16 vCPUs (Intel Xeon)."]}}